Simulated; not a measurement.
{"formula": "Ca2In2Ga", "space_group": "C2/m", "property": "Bader charges", "method": {"name": "r²SCAN, with Bader's analysis of the density", "program": "our DFT code", "known_error": "In our tests on over 100 crystals, our DFT code's and VASP's mean charges of an element differed by 0.01 e in the median, and by about 0.3 e at most, in perchlorates, where our DFT code's match a calculation with all the electrons."}, "notes": ["Sites are numbered by element in the order of the structure's list, and are given only where an element's atoms differ by 0.05 e or more.", "A Bader charge is not an oxidation state: in a salt it's usually smaller, and in an alloy it also counts how the atoms share the space.", "Our own script averages the atoms' charges, and gives any maximum of the density on a bond between two like atoms of a non-metal or metalloid to those atoms.", "Electrons between the atoms, as in an electride, count as an atom's unless the density has a maximum there."], "structure": {"cell": {"a": 11.346, "b": 4.558, "c": 11.558, "beta": 116.24}, "sites": [["Ca", "4i", 0.0028, 0, 0.3291], ["Ca", "4i", 0.1861, 0, 0.1135], ["In", "4i", 0.3485, 0, 0.4477], ["In", "4i", 0.4717, 0, 0.1135], ["Ga", "4i", 0.29, 0, 0.6682]], "relaxed_in": "r²SCAN", "starting_structure": "a calculated one from the Alexandria database"}, "values": {"mean_charges_e": {"Ca": 1.35, "In": -0.93, "Ga": -0.85}, "charges_of_unlike_sites_e": {"In1": -0.53, "In2": -1.33}, "mean_basin_volumes_Å3": {"Ca": 16.0, "In": 36.9, "Ga": 28.1}}, "ground_state": {"method": "r²SCAN", "program": "our DFT code", "energy_above_hull_meV_per_atom": 39, "magnetic_order": "none"}, "run_times": {"this_property": ["Our DFT code, r²SCAN single point with Bader charges (10 atoms, 384 k-points): 17 s on 16 vCPUs (AMD EPYC)."]}}